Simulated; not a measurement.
{"formula": "Hf3Ni4Ge4", "space_group": "Immm", "property": "orbital make-up of the electronic states", "method": {"name": "r²SCAN, with Löwdin's projections of the states", "program": "our DFT code", "known_error": "In our tests on 61 crystals, our DFT code and VASP agreed within 0.05 eV on a centre and 1 point on a share nine times in ten, but another choice of orbitals often changes a share by 10 to 60% of itself, and typically moves a centre by 0.1 eV, or by 0.3 for an early metal's d and 0.7 for a metal's p."}, "notes": ["Our DFT code projects the states on free atoms' orbitals, made orthogonal by Löwdin's method, and our own script averages over energy, so counts and shares are approximate.", "A shell's centre is the mean energy of the middle 80% of its filled states, over all its element's atoms, and its marks are the means around their 10% and 90% points. Its count includes its share of the bonds, so a formally empty shell has one too.", "Energies are from the Fermi level, and states are counted down to −12 eV, or −17 for Hf 5d, Ge 4s and Ge 4p. A shell may have gaps between its marks, so its centre is a mean and needn't be a level. Weight in a distant band can pull a mark far out, and the centre too.", "Densities of states are of both spins, and are converged to about 5%, except beside narrow peaks and in dips. Those at the Fermi level are averaged over about 0.1 eV, so beside a steep edge they take in its tail.", "The rest of the states lies in shells that aren't named, such as most elements' outer s, or in no orbital, as between the atoms. Most metals' empty p shells aren't projected on, so their neighbours' counts and shares take in part of that weight.", "These states are calculated without spin–orbit coupling, which would split Hf 5d."], "values": {"filled_shells": {"Hf 5d": {"electrons_per_atom": 3.2, "centre_eV": -3.07, "lower_mark_eV": -8.0, "upper_mark_eV": -0.7}, "Ni 3d": {"electrons_per_atom": 8.9, "centre_eV": -2.37, "lower_mark_eV": -4.0, "upper_mark_eV": -1.1}, "Ge 4s": {"electrons_per_atom": 1.3, "centre_eV": -9.87, "lower_mark_eV": -11.5, "upper_mark_eV": -5.8}, "Ge 4p": {"electrons_per_atom": 3.2, "centre_eV": -4.05, "lower_mark_eV": -6.7, "upper_mark_eV": -1.3}}, "states_at_the_fermi_level_per_eV_per_atom": 0.3, "mean_states_per_eV_per_atom_in_ranges_from_the_fermi_level": {"−1.5 to 0 eV": 0.63, "−0.3 to 0 eV": 0.28, "0 to 0.3 eV": 0.39, "0 to 1.5 eV": 0.41}, "shares_at_the_fermi_level_percent": {"Ni 3d": 49, "Hf 5d": 27, "Ge 4p": 18, "Ge 4s": 2, "the rest": 4}, "states_at_the_fermi_level_per_eV_per_atom_of_its_element": {"Hf 5d": 0.3, "Ni 3d": 0.41, "Ge 4s": 0.014, "Ge 4p": 0.15}}, "structure": {"cell": {"a": 3.89, "b": 6.471, "c": 12.825}, "sites": [["Hf", "2a", 0, 0, 0], ["Hf", "4j", 0.5, 0, 0.3718], ["Ni", "8l", 0, 0.3001, 0.3228], ["Ge", "4h", 0, 0.2001, 0.5], ["Ge", "4i", 0, 0, 0.2132]], "relaxed_in": "r²SCAN", "starting_structure": "a calculated one from the Materials Project"}, "ground_state": {"method": "r²SCAN", "program": "our DFT code", "energy_above_hull_meV_per_atom": 17, "magnetic_order": "none"}, "notes_on_the_results": {"notes": ["Within 1.5 eV of the Fermi level the density of states, per eV and atom and averaged over about 0.1 eV, is highest (1.42) at the lower end of that range. Within 1.5 eV of the Fermi level it is lowest (0.23) at −0.10 eV."]}, "run_times": {"this_property": ["Our DFT code, r²SCAN single point with density of states (11 atoms, 10×10×10 k-mesh, 18×18×18 k-mesh for the density of states): 93 s on 16 vCPUs (AMD EPYC)."]}}